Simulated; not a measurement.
{"formula": "Nb2MoCr", "space_group": "Imma", "property": "relaxed structure and formation energy", "method": {"name": "r²SCAN", "program": "dft", "known_error": "On magnetic metals in our tests, it missed measured formation enthalpies by 0.08 eV per atom and volumes by 2% on average. Its competing phases and elements may have used any of our builds. Put on one zero, their energies agreed within 0.13 meV per atom in nine of ten, but about one magnetic run in fifty ended in another state."}, "notes": ["A learned potential took the relaxation's first steps, and DFT finished it. No distortion of lower symmetry was looked for, except any that an order of spins or orbitals brings, so the crystal may be unstable against one.", "The hull is built from a list of measured and predicted phases of these elements, in the same method. Most of those were relaxed by a learned potential and then loosely by DFT, which in a few left the potential's cell as it was.", "In our tests the cohesive energies of 22 transition metals missed by 0.4 eV per atom on average, and a compound carries its elements' errors in proportion.", "The states at the Fermi level are averaged over about 0.1 eV.", "A label such as Nb1 counts that element's sites, in the structure's order.", "The formation energy is relative to bcc Nb, bcc Mo and antiferromagnetic bcc Cr.", "Our list of phases has no other structure of this formula, so none was compared.", "r²SCAN puts the magnetic metals Cr, Fe and Co too low in energy beside many of their compounds, so one that has been made can seem unstable, most of all where that element is among its competing phases. In our tests, the formation energies of CoSb, Co₂P, Zr₂Co, HfCo₂, FeGe, FeSi and Cr₃Si lay about 0.1 to 0.2 eV per atom above measured ones, but those of Pt's alloys with Cr or Fe (CrPt₃, FePt, FePt₃ and Fe₃Pt) lay about as far below.", "r²SCAN can give a metal moments that are too large, or that the real one lacks, and can choose the wrong order."], "values": {"formation_energy_eV_per_atom": 0.036, "energy_above_hull_meV_per_atom": 111, "cohesive_energy_eV_per_atom": 5.46, "band_gap_eV": 0.0, "states_at_fermi_level_per_eV_per_atom": 0.72, "unenhanced_sommerfeld_coefficient_mJ_per_K2_per_mol_of_atoms": 1.69, "density_g_per_cm3": 8.76, "volume_Å3_per_atom": 15.81, "magnetic_order": "ferromagnetic", "kind_of_order_is_decided_in_this_method": true, "net_moment_μB_per_formula_unit": 0.48, "dimensions_of_bonding": 3, "is_polar": false, "nearest_neighbours_Å": {"Nb–Cr": 2.64, "Mo–Mo": 2.72}, "neighbours": {"Nb1": "6 Cr (2 at 2.64 and 4 at 2.74 Å), 2 Mo at 2.80 Å and 6 Nb (2 at 3.06, 2 at 3.14 and 2 at 3.16 Å)", "Nb2": "2 Cr at 2.69 Å, 6 Mo (4 at 2.74 and 2 at 3.23 Å) and 6 Nb (2 at 2.92, 2 at 3.14 and 2 at 3.16 Å)", "Mo": "4 Mo (2 at 2.72 and 2 at 3.16 Å), 8 Nb (4 at 2.74, 2 at 2.80 and 2 at 3.23 Å) and 2 Cr at 3.20 Å", "Cr": "8 Nb (2 at 2.64, 2 at 2.69 and 4 at 2.74 Å), 4 Cr (2 at 3.10 and 2 at 3.16 Å) and 2 Mo at 3.20 Å"}, "lowest_mixture_of_other_formulas": [{"formula": "Nb2Mo", "space_group": "I4/mmm", "share_of_atoms": 0.75, "formation_energy_eV_per_atom": -0.1, "structure_is_from": "Alexandria"}, {"formula": "Cr", "share_of_atoms": 0.25}], "energy_above_that_mixture_meV_per_atom": 111}, "structure": {"cell": {"a": 3.162, "b": 4.475, "c": 17.882}, "sites": [["Nb", "4e", 0, 0.25, 0.0586], ["Nb", "4e", 0, 0.25, 0.8186], ["Mo", "4e", 0, 0.25, 0.3119], ["Cr", "4e", 0, 0.25, 0.5599]], "relaxed_in": "r²SCAN", "before_relaxation": {"source": "a calculated one from the Alexandria database", "space_group": "Imma", "cell": {"a": 3.169, "b": 4.511, "c": 17.895}, "sites": [["Nb", "4e", 0, 0.25, 0.0583], ["Nb", "4e", 0, 0.25, 0.8187], ["Mo", "4e", 0, 0.25, 0.3121], ["Cr", "4e", 0, 0.25, 0.5605]]}}, "run_times": {"relaxation_and_ground_state": ["The learned potential PET-OMat, first guess at the structure, which DFT may not use (8 atoms): 9 s on 4 vCPUs (Intel Xeon).", "r²SCAN single point, 9 runs (8 atoms): from 9 s (336 k-points, light settings) to 29 s (288 k-points, spin-polarised, light settings) on 4 vCPUs (Intel Xeon), summing to 3.0 min.", "r²SCAN single point, 9 runs (spin-polarised): from 9 s (16 atoms, 144 k-points, light settings) to 2.0 min (32 atoms, 96 k-points, light settings) on 16 vCPUs, summing to 4.4 min.", "r²SCAN relaxation, 8 runs: from 10 s (8 atoms, 336 k-points, 7 steps) to 4.0 min (32 atoms, 105 k-points, spin-polarised, 7 steps) on 16 vCPUs, summing to 9.1 min.", "r²SCAN single point, 2 runs (8 atoms, spin-polarised, light settings): 40 s (288 k-points) and 1.9 min (336 k-points) on 4 vCPUs (Intel Xeon).", "r²SCAN single point, 4 runs (16 atoms, spin-polarised, light settings): from 37 s (144 k-points) to 97 s (168 k-points) on 16 vCPUs, summing to 4.0 min.", "r²SCAN relaxation, 2 runs (8 atoms, 336 k-points, spin-polarised, 7 steps): 4.2 to 5.2 min each on 16 vCPUs (Intel Xeon).", "r²SCAN single point with band energies (8 atoms, 768 k-points, bands at 300 k-points, spin-polarised): 27 s on 16 vCPUs (Intel Xeon).", "Together these used 7.7 vCPU-hours."]}}